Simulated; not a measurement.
{"formula": "Cu4CdZnSn2S8", "space_group": "P-42m", "property": "Pockels effect", "method": {"name": "r²SCAN perturbation theory for χ⁽²⁾, the Raman tensors, the Born charges and the vibrations at Γ, in a clamped cell at 0 K and at low optical frequency", "program": "The DFT code, with our own scripts for combining those by Veithen, Gonze and Ghosez's formula", "known_error": "The error of these figures isn't known, since our tests against measurement counted no such run."}, "notes": ["Copper's filled 3d levels lie too high in r²SCAN, which often makes the gap far too narrow, so the electrons' response may be several times too large.", "The values leave out spin–orbit coupling.", "The remaining notes are on the crystal's structure and ground state.", "r²SCAN puts Cu's and Ag's filled d levels too high, so such a compound's gap is typically 0.6 to 1.1 eV too narrow, and can close."], "caution": "Some of these results are doubtful; see the notes after them.", "structure": {"cell": {"a": 5.488, "c": 10.894}, "sites": [["Cu", "4m", 0, 0.5, 0.256], ["Cd", "1a", 0, 0, 0], ["Zn", "1b", 0.5, 0.5, 0.5], ["Sn", "1c", 0, 0, 0.5], ["Sn", "1d", 0.5, 0.5, 0], ["S", "4n", 0.2569, 0.2569, 0.142], ["S", "4n", 0.2558, 0.2558, 0.6303]], "relaxed_in": "r²SCAN", "starting_structure": "a calculated one from the Materials Project"}, "values": {"largest_r_pm_per_V": null, "largest_n3r_pm_per_V": null, "largest_n3r_over_the_permittivity_along_the_field_pm_per_V": null}, "ground_state": {"method": "r²SCAN", "program": "dft", "energy_above_hull_meV_per_atom": 10, "magnetic_order": "none"}, "notes_on_the_results": {"notes": ["This run failed a check, so its figures are only in these notes, as calculated, and aren't given as values. In r²SCAN the least direct gap is only 0.31 eV, under our limit of 0.7 eV, below which a response of third order depends strongly on the gap, and may not be converged.", "The electrons' response keeps r²SCAN's own gap, which is about 0.3 eV on its k-mesh, though a mesh can miss the band edges. The cell is clamped, as above its acoustic resonances, so the part that a piezoelectric strain adds is left out.", "r in pm/V, with its electrons' and its ions' parts in brackets, and x, y and z along a, b and c: r₄₁ = −5.59 (−3.78, −1.81), r₆₃ = −4.81 (−4.20, −0.61), and symmetry gives the rest.", "The largest coefficient for any polarisation of the light and direction of the field is 6.19 pm/V, for light polarised at θ = 52° from z and φ = 45° from x, and a field at θ = 62° from z and φ = 45° from x. The clamped permittivity along that field is 12.5.", "Of that coefficient, taken as positive, the electrons give +4.46 pm/V and the ions +1.73. The ions' largest part comes from the vibration at 228 cm⁻¹ (+3.06 pm/V, with its kinetic energy 73% on S and 22% on Cu).", "The electrons' refractive index n at low frequency is 3.055 for light polarised across c and 3.221 along it. A field E changes the refractive index n by −n³rE/2.", "The product n³r reaches 188 pm/V, for about the same light and field as r.", "The ratio of n³r to the clamped permittivity along the field reaches 15.0 pm/V, for about the same light and field as r."]}, "run_times": {"this_property": ["r²SCAN DFPT Raman tensors and χ⁽²⁾ with their ground state (16 atoms, 75 k-points, 726-point k-mesh for the density and further k-points of its own for the field's response): 22 min on 16 vCPUs (AMD EPYC).", "r²SCAN DFPT Γ-point phonons, permittivity and Born charges with their ground state (16 atoms, 128 k-points, further k-points of its own for the field's response): 2.9 min on 16 vCPUs (AMD EPYC).", "Together these used 6.6 vCPU-hours."]}}